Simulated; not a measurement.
{"formula": "AgPd2F6", "space_group": "C2/m", "property": "magnetic ordering temperature, exchange couplings and magnons", "method": {"name": "r²SCAN fit to collinear orders' energies, with a classical Monte Carlo", "program": "The DFT code and UppASD 6.0.2", "known_error": "Our tests had too few crystals with such spins to give its error."}, "notes": ["These values belong to the calculated collinear order, which may well not be the real one, and another order would have others.", "The couplings are from the energies of collinear orders, with the relaxed crystal held. 20 runs were made, in cells of up to 36 atoms. The k-meshes have 36 to 75 points.", "The model leaves out anisotropy, which can hold a collinear order against a small gain.", "The Curie–Weiss temperature is much rougher than an ordering temperature, and can have the wrong sign where couplings compete.", "A coupling's neighbours are the number of such pairs that an atom of its first site has, on average.", "With the same couplings, quantum spins S would have mean-field and Curie–Weiss temperatures (S + 1)/S times as large as these classical ones.", "The remaining notes are on the crystal's structure and ground state.", "r²SCAN can choose the wrong magnetic order, or give one to a crystal that really has none."], "caution": "Some of these results are doubtful; see the notes after them.", "structure": {"cell": {"a": 6.607, "b": 10.882, "c": 4.787, "beta": 118.41}, "sites": [["Ag", "2a", 0, 0, 0], ["Pd", "4f", 0.25, 0.25, 0.5], ["F", "4h", 0, 0.1476, 0.5], ["F", "8j", 0.2367, 0.3644, 0.8054]], "relaxed_in": "r²SCAN", "starting_structure": "a calculated one from the Alexandria database"}, "values": {"curie_temperature_K": null, "mean_field_temperature_K": null, "curie_weiss_temperature_K": 7.2, "model_keeps_the_order": false, "magnon_bandwidth_meV": null, "mean_spins_with_what_they_induce_μB": {"Ag": 1.0}, "chief_couplings": [{"pair": "Ag–Ag", "distance_Å": 6.04, "neighbours": 2, "J_meV": -0.78}, {"pair": "Ag–Ag", "distance_Å": 6.37, "neighbours": 4, "J_meV": 0.41}, {"pair": "Ag–Ag", "distance_Å": 6.96, "neighbours": 4, "J_meV": 0.44}]}, "ground_state": {"method": "r²SCAN", "program": "dft", "energy_above_hull_meV_per_atom": 104, "magnetic_order": "ferromagnetic", "kind_of_order_is_decided_in_this_method": false}, "notes_on_the_results": {"notes": ["They are fitted to E = −Σ J e·e over pairs of unit vectors, so a positive J favours parallel spins. There are 7 couplings, out to 8.9 Å, which take in those of longer bonds. Of the couplings, 4 are too small to tell from none, and taken as none. The fit misses the energies by 0.11 meV per spin, where those energies span 3.5 meV per spin. So large a misfit could hide weak couplings that matter, so the results are rough. Divalent silver is like divalent copper, for which KCuF₃ came out over four times too warm, and it has hardly been tested here.", "All of one atom's couplings add up to: Ag +1.87 meV.", "Cooled in UppASD, the model ends in a spiral with a period of about 19 Å, 0.32 meV per spin below this order. That gain is 25.3% of the cooled state's energy. In that state the Ag–Ag pairs at 6.04 Å that are parallel in this order have a mean cosine of −0.38, and the Ag–Ag pairs at 6.96 Å that are parallel in this order have a mean cosine of +0.55.", "In a classical Monte Carlo (UppASD) the cooled state orders at 5.3 K, against 9.7 K in mean field. Since that state isn't the collinear order that was calculated, neither of its temperatures is given as a value.", "The remaining notes are on the crystal's structure and ground state.", "Another structure of this formula, one from Alexandria in space group P4_2/mnm, lies 62 meV per atom below the crystal.", "The magnetic order is undecided, since the lowest states are too close to rank with confidence.", "The gap depends on the order: in r²SCAN and on the same k-points, another state, with opposed spins and no net moment, has a gap that is 0.13 eV wider.", "Without a U, the gap in r²SCAN of a compound with moments on an open d shell can be several times too narrow."]}, "run_times": {"this_property": ["r²SCAN single point, 20 runs (spin-polarised): from 13 s (18 atoms, 75 k-points) to 72 s (36 atoms, 45 k-points) on 16 vCPUs (Intel Xeon), summing to 10 min.", "UppASD, classical Heisenberg Monte Carlo temperature scan with the model's ground state (1 spin and 5 couplings per cell, supercells of some thousands of spins): 21 s on 16 vCPUs (AMD EPYC).", "Together these used 2.9 vCPU-hours."]}}